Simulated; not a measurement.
{"formula": "Au4In3Sb3", "space_group": "P3m1", "property": "Mössbauer parameters", "of": {"nucleus": "197Au"}, "method": {"name": "r²SCAN", "program": "dft", "known_error": "Those of linear gold(I) were 11 to 38% too small, and those of square-planar gold(III) up to 1.9 mm/s off, most of all where the measured one is near zero."}, "notes": ["Spin–orbit coupling is left out, which can move the gradients at and beside Au, In and Sb. In our tests it moved some heavy elements' by next to nothing, and Bi's in Bi₂Se₃ by over half.", "The line was fitted to shifts from −1.47 to +2.45 mm/s, so one outside that range may be further off."], "caution": "Some of these results are doubtful; see the notes after them.", "structure": {"cell": {"a": 4.588, "c": 13.276}, "sites": [["Au", "1a", 0, 0, 0], ["Au", "1a", 0, 0, 0.2204], ["Au", "1b", "1/3", "2/3", 0.503], ["Au", "1b", "1/3", "2/3", 0.7194], ["In", "1a", 0, 0, 0.4332], ["In", "1a", 0, 0, 0.7834], ["In", "1b", "1/3", "2/3", 0.2904], ["Sb", "1b", "1/3", "2/3", 0.9305], ["Sb", "1c", "2/3", "1/3", 0.1274], ["Sb", "1c", "2/3", "1/3", 0.6022]], "relaxed_in": "r²SCAN", "starting_structure": "a calculated one, made by putting other elements into a structure from the Materials Project or the Crystallography Open Database and relaxing it with the learned potential PET-OMat"}, "values": {"sites": {"Au1": {"isomer_shift_mm_per_s": null, "quadrupole_splitting_mm_per_s": 0.28, "Vzz_1e21_V_per_m2": 2.6, "asymmetry": 0, "Vzz_axis": "along c (along its bonds to Au and In)"}, "Au2": {"isomer_shift_mm_per_s": null, "quadrupole_splitting_mm_per_s": 0.21, "Vzz_1e21_V_per_m2": 1.97, "asymmetry": 0, "Vzz_axis": "along c (along its bonds to Au and In)"}, "Au3": {"isomer_shift_mm_per_s": null, "quadrupole_splitting_mm_per_s": -0.13, "Vzz_1e21_V_per_m2": -1.25, "asymmetry": 0, "Vzz_axis": "along c (along its bonds to Au and In)"}, "Au4": {"isomer_shift_mm_per_s": null, "quadrupole_splitting_mm_per_s": -0.57, "Vzz_1e21_V_per_m2": -5.39, "asymmetry": 0, "Vzz_axis": "along c (along its bonds to Au and Sb)"}}}, "ground_state": {"method": "r²SCAN", "program": "dft", "energy_above_hull_meV_per_atom": 66, "magnetic_order": "none"}, "notes_on_the_results": {"notes": ["The parameters are for atoms at rest. Velocities are for the γ ray of 77.3 keV. The splitting has the sign of eQVzz, for the ground level's tabulated quadrupole moment Q of +547 mb (Stone, IAEA, INDC(NDS)-0833, 2021). A site's number counts its element's sites in the structure's order.", "At Au1 the isomer shift comes out as +1.77 mm/s.", "At Au1, a coarser mesh of k-points changes the quadrupole splitting by 0.02 mm/s.", "At Au2 the isomer shift comes out as +2.81 mm/s.", "At Au3 the isomer shift comes out as +2.93 mm/s.", "At Au3, a coarser mesh of k-points changes the quadrupole splitting by 0.01 mm/s.", "At Au4 the isomer shift comes out as +2.53 mm/s.", "By Löwdin's projections in the DFT code, Au1's d orbitals hold 9.64 electrons, and dxy + dx²−y² − (dxz + dyz)/2 − dz² is 0.00, with z along the axis of Vzz; Au2's d orbitals hold 9.60 electrons, and dxy + dx²−y² − (dxz + dyz)/2 − dz² is −0.02, with z along the axis of Vzz; Au4's d orbitals hold 9.63 electrons, and dxy + dx²−y² − (dxz + dyz)/2 − dz² is +0.02, with z along the axis of Vzz. These counts move charge from anions to cations, so they compare only between sites with like neighbours, and to about 0.03 electron. A positive imbalance makes Vzz more positive, but uneven p orbitals, which aren't counted, often outweigh it.", "The isomer shift is against a source in Pt, from the density at the nucleus by a straight line that is fitted to the measured shifts of 12 sites. It misses those by nearly a fifth of their range, so the shift isn't given as a value."]}, "run_times": {"this_property": ["r²SCAN single point with electric field gradients (10 atoms, 1,944 k-points): 3.6 min on 4 vCPUs (Intel Xeon).", "r²SCAN single point with electric field gradients on a coarser k-mesh as a check (10 atoms, 960 k-points): 85 s on 4 vCPUs (Intel Xeon).", "r²SCAN single point (10 atoms, 484 k-points): 60 s on 4 vCPUs (AMD EPYC).", "Together these used 24 vCPU-minutes."]}}